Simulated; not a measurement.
{"material": "amorphous SiZrO₄ on InP", "family": "amorphous insulators on silicon, germanium and other cubic channels", "design": {"channel": "InP", "host": "Si", "guest": "Zr", "share": 0.5, "nitrogen": 0}, "what": "one periodic stack of amorphous SiZrO₄ and InP(001), with two interfaces", "formula": "In48Zr25O112P40Si25", "method": "A stack is periodic, with two abrupt interfaces on InP(001), and has no native oxide, interlayer, hydrogen or fixed charge. Both of the channel's faces end in In. The insulator has just enough extra anions to take the electrons of the faces' cut bonds. The insulator was melted and quenched between the faces by the learned potential PET-MAD, with every mass set to 25 u, under restraints that keep the channel whole, its back bonds free of anions, the anions apart and the film unpolarised. Then r²SCAN relaxed it for up to about eight steps at one k-point, with the channel's inner planes held, and lined up the two sides by the potentials at their atoms. The insulator's edges are medians over 6 cells of the glass alone, which PET-MAD quenched and r²SCAN relaxed. They are from PBE0 with 1/ε∞ of exact exchange, in one snapshot of PET-MAD's zero-point and 300 K vibrations. The channel's edges are HSE06's at r²SCAN's lattice, with the valence edge raised as spin–orbit coupling raises r²SCAN's. The code is our DFT code, but for the channel's lattice and spin–orbit shift and the glass's ε∞, which are VASP's.", "check_against_measurements": {"summary": "This method failed its check, against internal photoemission from one group on 12 channels and photoemission from seven groups on silicon. Between channels, a change in the insulator's conduction edge over the channel's valence edge was 0.68 eV off (root mean square), where 0.5 was allowed and predicting no change gives 0.70. A change of insulator was 0.69 eV off for electrons, against 0.64, and 0.87 for holes, against 0.92. Without silica, both were about twice as far off as predicting no change. Against internal photoemission, the conduction edges of insulators other than silica lay 0.5 eV too low on silicon, on average, and 0.5 eV too high on germanium. Barriers for holes were 0.7 eV too high on average, and Al₂O₃'s and HfO₂'s on silicon 0.9 to 2.3 eV too high. Nine of the alloy channels weren't compared, SiGe among them. The channel's gap, which the barrier for electrons subtracts, is unchecked, as are the density, the permittivity and the bonds.", "properties": {}}, "caveats": ["The potential feels no long-range field, and it sets where the ions near the interface end up, and so the interface's dipole. Melting eight pairs again in r²SCAN moved their mean barriers by up to 0.7 eV, and the standard errors leave that out.", "A stack has a gap if r²SCAN gives it over 0.3 eV at its one k-point. The others are averaged in, and the mean is unsound if they are the majority.", "By our own rule, a cell is partly crystallised if its cations' strongest Bragg peak is over half a perfect crystal's. Glassy ones have 0.15 to 0.4 of it, and some lie between.", "The hybrid's gaps of these glasses can miss those of real films by about 2 eV either way. Silica's is 9.9 eV against a measured 8.9 (Afanas'ev and Stesmans, 2000)."], "this_stack": {"electron_barrier_ev": 3.554, "hole_barrier_ev": 2.425, "r2scan_gap_at_one_k_point_ev": 1.562}, "mean_of_all_stacks": {"electron_barrier_ev": 2.894, "hole_barrier_ev": 3.085, "percent_with_a_gap": 100.0}, "partly_crystallised": false, "strongest_bragg_peak_of_the_cations": 0.196, "mean_atom_of_the_channel_faces": {"bonds_to_insulator_anions": 2.438, "bonds_to_insulator_cations": 0.062, "bonds_along_the_face": 0.0, "share_with_under_four_bonds": 0.0}, "largest_force_left_ev_angstrom": 0.091, "quench_ps": 13.8, "structure_from_learned_potential": {"lattice_angstrom": [[11.81, 0.0, 0.0], [0.0, 11.81, 0.0], [0.0, 0.0, 34.081]], "sites_fractional": [["In", 0.0254, 0.0199, 0.4193], ["In", 0.2976, 0.2985, 0.4505], ["In", 0.9931, 0.4643, 0.4437], ["In", 0.2746, 0.7704, 0.4221], ["In", 0.4819, 0.9834, 0.4274], ["In", 0.786, 0.2698, 0.4463], ["In", 0.5144, 0.5167, 0.4201], ["In", 0.7464, 0.7455, 0.4231], ["P", 0.143, 0.3805, 0.3968], ["P", 0.3741, 0.1442, 0.3957], ["P", 0.1333, 0.8761, 0.383], ["P", 0.381, 0.6344, 0.3801], ["P", 0.6379, 0.3665, 0.3928], ["P", 0.8724, 0.1402, 0.3893], ["P", 0.6251, 0.8784, 0.3841], ["P", 0.8905, 0.6171, 0.3926], ["In", 0.009, 0.2599, 0.3485], ["In", 0.2604, 0.0149, 0.3461], ["In", 0.9978, 0.7457, 0.3456], ["In", 0.2475, 0.5008, 0.3461], ["In", 0.5048, 0.2517, 0.348], ["In", 0.7547, 0.0089, 0.3462], ["In", 0.5083, 0.7574, 0.3412], ["In", 0.7551, 0.5005, 0.348], ["P", 0.125, 0.125, 0.3032], ["P", 0.375, 0.375, 0.3032], ["P", 0.125, 0.625, 0.3032], ["P", 0.375, 0.875, 0.3032], ["P", 0.625, 0.125, 0.3032], ["P", 0.875, 0.375, 0.3032], ["P", 0.625, 0.625, 0.3032], ["P", 0.875, 0.875, 0.3032], ["In", 0.0, 0.0, 0.2599], ["In", 0.25, 0.25, 0.2599], ["In", 0.0, 0.5, 0.2599], ["In", 0.25, 0.75, 0.2599], ["In", 0.5, 0.0, 0.2599], ["In", 0.75, 0.25, 0.2599], ["In", 0.5, 0.5, 0.2599], ["In", 0.75, 0.75, 0.2599], ["P", 0.125, 0.375, 0.2166], ["P", 0.375, 0.125, 0.2166], ["P", 0.125, 0.875, 0.2166], ["P", 0.375, 0.625, 0.2166], ["P", 0.625, 0.375, 0.2166], ["P", 0.875, 0.125, 0.2166], ["P", 0.625, 0.875, 0.2166], ["P", 0.875, 0.625, 0.2166], ["In", 0.0, 0.25, 0.1733], ["In", 0.25, 0.0, 0.1733], ["In", 0.0, 0.75, 0.1733], ["In", 0.25, 0.5, 0.1733], ["In", 0.5, 0.25, 0.1733], ["In", 0.75, 0.0, 0.1733], ["In", 0.5, 0.75, 0.1733], ["In", 0.75, 0.5, 0.1733], ["P", 0.125, 0.125, 0.1299], ["P", 0.375, 0.375, 0.1299], ["P", 0.125, 0.625, 0.1299], ["P", 0.375, 0.875, 0.1299], ["P", 0.625, 0.125, 0.1299], ["P", 0.875, 0.375, 0.1299], ["P", 0.625, 0.625, 0.1299], ["P", 0.875, 0.875, 0.1299], ["In", 0.0028, 0.9957, 0.0853], ["In", 0.2483, 0.2515, 0.0862], ["In", 0.0001, 0.4994, 0.0855], ["In", 0.2546, 0.7466, 0.0883], ["In", 0.5077, 0.9901, 0.087], ["In", 0.7528, 0.2481, 0.0866], ["In", 0.5025, 0.4984, 0.0864], ["In", 0.7476, 0.7549, 0.0865], ["P", 0.1185, 0.3672, 0.0396], ["P", 0.3832, 0.1233, 0.0488], ["P", 0.139, 0.8729, 0.0451], ["P", 0.372, 0.6196, 0.0435], ["P", 0.6387, 0.3826, 0.0431], ["P", 0.8691, 0.118, 0.0408], ["P", 0.6283, 0.8721, 0.0389], ["P", 0.8815, 0.6385, 0.0453], ["In", 0.0069, 0.2229, 0.9958], ["In", 0.2677, 0.0009, 0.0031], ["In", 0.0162, 0.7529, 0.0003], ["In", 0.2325, 0.5081, 0.0003], ["In", 0.5185, 0.2394, 0.0083], ["In", 0.7424, 0.0113, 0.992], ["In", 0.486, 0.7493, 0.9986], ["In", 0.77, 0.5125, 0.0002], ["O", 0.836, 0.2743, 0.6488], ["O", 0.3023, 0.5978, 0.8839], ["O", 0.4741, 0.931, 0.6674], ["O", 0.6428, 0.0976, 0.6806], ["O", 0.1638, 0.4516, 0.582], ["O", 0.7946, 0.7553, 0.874], ["O", 0.4836, 0.9288, 0.8083], ["O", 0.6427, 0.2288, 0.4917], ["O", 0.267, 0.8184, 0.8792], ["O", 0.2856, 0.8281, 0.6932], ["O", 0.4618, 0.5055, 0.6958], ["Si", 0.025, 0.406, 0.8735], ["Si", 0.3774, 0.8396, 0.6578], ["O", 0.3095, 0.2906, 0.794], ["O", 0.5821, 0.4872, 0.5053], ["Si", 0.6266, 0.5022, 0.9247], ["Zr", 0.0636, 0.1522, 0.579], ["Si", 0.6364, 0.2654, 0.788], ["Zr", 0.2409, 0.2248, 0.8434], ["Si", 0.9158, 0.0225, 0.5034], ["Zr", 0.1593, 0.8518, 0.5905], ["O", 0.8414, 0.7292, 0.5895], ["Si", 0.0712, 0.2098, 0.4809], ["Zr", 0.0763, 0.0143, 0.9332], ["O", 0.368, 0.88, 0.4593], ["Zr", 0.1051, 0.5936, 0.5466], ["O", 0.9446, 0.1692, 0.7027], ["Si", 0.9893, 0.5538, 0.9467], ["O", 0.848, 0.5061, 0.6065], ["Zr", 0.7776, 0.1211, 0.7116], ["Si", 0.3297, 0.5804, 0.4881], ["O", 0.7797, 0.9915, 0.7478], ["O", 0.0425, 0.5088, 0.9056], ["O", 0.3289, 0.2573, 0.8918], ["O", 0.4135, 0.0513, 0.9119], ["O", 0.7168, 0.5063, 0.8894], ["O", 0.7027, 0.5961, 0.7011], ["Si", 0.9638, 0.2536, 0.6658], ["O", 0.9201, 0.6743, 0.9437], ["O", 0.1266, 0.1033, 0.8837], ["Zr", 0.8475, 0.7783, 0.5337], ["O", 0.0395, 0.1624, 0.6394], ["O", 0.9341, 0.1323, 0.9404], ["O", 0.0319, 0.3714, 0.6664], ["O", 0.1879, 0.6842, 0.8222], ["O", 0.9426, 0.2664, 0.5762], ["O", 0.4321, 0.6587, 0.5068], ["Zr", 0.9289, 0.8812, 0.7599], ["O", 0.1706, 0.2915, 0.4985], ["O", 0.1346, 0.355, 0.8526], ["O", 0.6826, 0.3789, 0.8084], ["O", 0.2493, 0.5082, 0.5177], ["O", 0.9795, 0.4988, 0.5076], ["Si", 0.893, 0.1929, 0.8992], ["O", 0.032, 0.9309, 0.7128], ["O", 0.6289, 0.3182, 0.5873], ["O", 0.4432, 0.7206, 0.651], ["O", 0.5209, 0.2856, 0.7643], ["O", 0.225, 0.7136, 0.5575], ["Zr", 0.3217, 0.8243, 0.5172], ["O", 0.9839, 0.9257, 0.8888], ["O", 0.9588, 0.9457, 0.4681], ["O", 0.1416, 0.6195, 0.6762], ["O", 0.8296, 0.9887, 0.6625], ["O", 0.8092, 0.1046, 0.4896], ["O", 0.5038, 0.5289, 0.9064], ["O", 0.2116, 0.9265, 0.5396], ["O", 0.547, 0.2026, 0.901], ["O", 0.941, 0.042, 0.7912], ["Si", 0.8384, 0.4791, 0.5086], ["O", 0.4986, 0.8742, 0.8785], ["Zr", 0.3313, 0.0103, 0.7898], ["Si", 0.7825, 0.7042, 0.6916], ["O", 0.0472, 0.8619, 0.8109], ["Zr", 0.3693, 0.8806, 0.9225], ["Si", 0.3923, 0.3953, 0.6812], ["O", 0.2162, 0.213, 0.5735], ["O", 0.4078, 0.2322, 0.9633], ["O", 0.3738, 0.1183, 0.7491], ["O", 0.4764, 0.3271, 0.6499], ["O", 0.8841, 0.6645, 0.6613], ["O", 0.8109, 0.8655, 0.8064], ["Zr", 0.6376, 0.9468, 0.6552], ["O", 0.2424, 0.683, 0.4743], ["O", 0.9326, 0.4451, 0.8411], ["O", 0.401, 0.3017, 0.5048], ["O", 0.4123, 0.7078, 0.9408], ["O", 0.5764, 0.5108, 0.621], ["Si", 0.384, 0.58, 0.9218], ["O", 0.2842, 0.4295, 0.6546], ["O", 0.6531, 0.5834, 0.9621], ["O", 0.0347, 0.6149, 0.6036], ["Si", 0.5028, 0.8141, 0.8347], ["O", 0.1322, 0.1357, 0.4475], ["O", 0.2997, 0.8724, 0.6191], ["Zr", 0.1336, 0.4869, 0.6428], ["Zr", 0.8684, 0.829, 0.9192], ["O", 0.3302, 0.4948, 0.9527], ["O", 0.0945, 0.5999, 0.9758], ["O", 0.352, 0.3174, 0.7169], ["Si", 0.8986, 0.6323, 0.6155], ["O", 0.4123, 0.901, 0.9811], ["Si", 0.2877, 0.7038, 0.8543], ["Zr", 0.9914, 0.9933, 0.659], ["O", 0.9109, 0.4575, 0.9677], ["O", 0.6198, 0.7556, 0.8244], ["O", 0.7471, 0.9138, 0.9441], ["O", 0.9667, 0.2844, 0.464], ["O", 0.624, 0.1588, 0.8187], ["Si", 0.7562, 0.7572, 0.8288], ["O", 0.6476, 0.7911, 0.5439], ["O", 0.7814, 0.381, 0.5347], ["O", 0.7527, 0.7781, 0.4814], ["Zr", 0.6193, 0.6593, 0.5033], ["O", 0.1815, 0.0804, 0.8102], ["Si", 0.5272, 0.3864, 0.6115], ["Zr", 0.56, 0.343, 0.5272], ["Zr", 0.7762, 0.4923, 0.8358], ["Zr", 0.5336, 0.0486, 0.8596], ["O", 0.0053, 0.7232, 0.5305], ["Si", 0.3875, 0.2542, 0.7573], ["O", 0.9669, 0.306, 0.8992], ["O", 0.0772, 0.7405, 0.7538], ["O", 0.3882, 0.1079, 0.835], ["O", 0.8954, 0.1238, 0.8575], ["O", 0.2213, 0.935, 0.9459], ["O", 0.1332, 0.1116, 0.9808], ["O", 0.6056, 0.6478, 0.445], ["O", 0.6501, 0.1629, 0.9702], ["Zr", 0.1306, 0.7739, 0.697], ["O", 0.4549, 0.8892, 0.5427], ["O", 0.8467, 0.7692, 0.7261], ["Zr", 0.2751, 0.3512, 0.5496], ["O", 0.7802, 0.5992, 0.5205], ["O", 0.8149, 0.4454, 0.4618], ["O", 0.6897, 0.9892, 0.8542], ["O", 0.6155, 0.947, 0.5985], ["O", 0.6267, 0.0228, 0.5292], ["Zr", 0.0396, 0.0188, 0.8396], ["Si", 0.1476, 0.7832, 0.7924], ["O", 0.4062, 0.7195, 0.8301], ["Si", 0.6698, 0.0915, 0.492], ["O", 0.6305, 0.3711, 0.943], ["O", 0.7392, 0.2108, 0.7615], ["O", 0.9819, 0.8907, 0.9643], ["O", 0.0175, 0.1198, 0.5151], ["O", 0.761, 0.2269, 0.9039], ["Si", 0.6515, 0.2409, 0.9303], ["Si", 0.4125, 0.1896, 0.9194], ["O", 0.4353, 0.3857, 0.5744], ["O", 0.0697, 0.8382, 0.645], ["O", 0.2524, 0.862, 0.7796], ["O", 0.6263, 0.0435, 0.4516], ["Si", 0.5854, 0.911, 0.5547], ["O", 0.0497, 0.9913, 0.5961], ["O", 0.7933, 0.6378, 0.8091], ["Zr", 0.8093, 0.3497, 0.5952], ["Zr", 0.5609, 0.612, 0.6681], ["Zr", 0.7739, 0.052, 0.8091], ["O", 0.876, 0.9475, 0.5395], ["O", 0.3683, 0.4865, 0.4553], ["O", 0.6833, 0.7807, 0.669]]}, "structure_after_r2scan": {"lattice_angstrom": [[11.81, 0.0, 0.0], [0.0, 11.81, 0.0], [0.0, 0.0, 34.081]], "sites_fractional": [["In", 0.0169, 0.0137, 0.4205], ["In", 0.2802, 0.2872, 0.4501], ["In", 0.9804, 0.4618, 0.4435], ["In", 0.267, 0.7609, 0.4226], ["In", 0.4703, 0.9746, 0.4287], ["In", 0.7742, 0.2645, 0.4485], ["In", 0.5069, 0.5089, 0.4233], ["In", 0.7389, 0.7425, 0.425], ["P", 0.1342, 0.3776, 0.3978], ["P", 0.3689, 0.1394, 0.3965], ["P", 0.1284, 0.8728, 0.3838], ["P", 0.379, 0.6289, 0.381], ["P", 0.6338, 0.3623, 0.3942], ["P", 0.8651, 0.1369, 0.3908], ["P", 0.6197, 0.8764, 0.3853], ["P", 0.8849, 0.6158, 0.3933], ["In", 0.0038, 0.255, 0.3492], ["In", 0.2569, 0.0107, 0.3465], ["In", 0.9945, 0.7425, 0.3456], ["In", 0.2437, 0.4968, 0.3466], ["In", 0.5017, 0.2482, 0.3486], ["In", 0.7511, 0.0051, 0.3463], ["In", 0.5049, 0.7536, 0.3417], ["In", 0.7507, 0.4975, 0.3485], ["P", 0.125, 0.125, 0.3032], ["P", 0.375, 0.375, 0.3032], ["P", 0.125, 0.625, 0.3032], ["P", 0.375, 0.875, 0.3032], ["P", 0.625, 0.125, 0.3032], ["P", 0.875, 0.375, 0.3032], ["P", 0.625, 0.625, 0.3032], ["P", 0.875, 0.875, 0.3032], ["In", 0.0, 0.0, 0.2599], ["In", 0.25, 0.25, 0.2599], ["In", 0.0, 0.5, 0.2599], ["In", 0.25, 0.75, 0.2599], ["In", 0.5, 0.0, 0.2599], ["In", 0.75, 0.25, 0.2599], ["In", 0.5, 0.5, 0.2599], ["In", 0.75, 0.75, 0.2599], ["P", 0.125, 0.375, 0.2166], ["P", 0.375, 0.125, 0.2166], ["P", 0.125, 0.875, 0.2166], ["P", 0.375, 0.625, 0.2166], ["P", 0.625, 0.375, 0.2166], ["P", 0.875, 0.125, 0.2166], ["P", 0.625, 0.875, 0.2166], ["P", 0.875, 0.625, 0.2166], ["In", 0.0, 0.25, 0.1733], ["In", 0.25, 0.0, 0.1733], ["In", 0.0, 0.75, 0.1733], ["In", 0.25, 0.5, 0.1733], ["In", 0.5, 0.25, 0.1733], ["In", 0.75, 0.0, 0.1733], ["In", 0.5, 0.75, 0.1733], ["In", 0.75, 0.5, 0.1733], ["P", 0.125, 0.125, 0.1299], ["P", 0.375, 0.375, 0.1299], ["P", 0.125, 0.625, 0.1299], ["P", 0.375, 0.875, 0.1299], ["P", 0.625, 0.125, 0.1299], ["P", 0.875, 0.375, 0.1299], ["P", 0.625, 0.625, 0.1299], ["P", 0.875, 0.875, 0.1299], ["In", 0.9978, 0.0004, 0.0842], ["In", 0.2516, 0.2489, 0.0879], ["In", 0.9999, 0.5, 0.0866], ["In", 0.2509, 0.7512, 0.0882], ["In", 0.5094, 0.9882, 0.0859], ["In", 0.7508, 0.2476, 0.0859], ["In", 0.5023, 0.4985, 0.0864], ["In", 0.7433, 0.7583, 0.0856], ["P", 0.1258, 0.371, 0.0438], ["P", 0.3782, 0.12, 0.0489], ["P", 0.1328, 0.8757, 0.0445], ["P", 0.3727, 0.6243, 0.045], ["P", 0.6325, 0.3781, 0.042], ["P", 0.8693, 0.1257, 0.0382], ["P", 0.6343, 0.8805, 0.0365], ["P", 0.8769, 0.6333, 0.0462], ["In", 0.0043, 0.2518, 0.9979], ["In", 0.2524, 0.0121, 0.0015], ["In", 0.0128, 0.7445, 0.0022], ["In", 0.236, 0.5095, 0.0033], ["In", 0.5124, 0.2331, 0.0066], ["In", 0.7628, 0.0176, 0.9827], ["In", 0.4805, 0.7606, 0.0013], ["In", 0.7686, 0.5047, 0.0009], ["O", 0.8054, 0.2473, 0.6462], ["O", 0.2831, 0.5851, 0.8886], ["O", 0.4388, 0.9054, 0.6673], ["O", 0.6106, 0.0708, 0.6851], ["O", 0.1527, 0.4416, 0.5825], ["O", 0.7806, 0.7323, 0.8752], ["O", 0.4666, 0.9051, 0.8102], ["O", 0.6259, 0.2154, 0.4913], ["O", 0.2421, 0.802, 0.8818], ["O", 0.2502, 0.8012, 0.6918], ["O", 0.435, 0.4767, 0.6957], ["Si", 0.0093, 0.3769, 0.8776], ["Si", 0.3434, 0.8129, 0.6563], ["O", 0.2889, 0.26, 0.7939], ["O", 0.5695, 0.474, 0.5044], ["Si", 0.6145, 0.4937, 0.9247], ["Zr", 0.0458, 0.1406, 0.5819], ["Si", 0.6142, 0.2398, 0.7899], ["Zr", 0.2194, 0.1979, 0.844], ["Si", 0.902, 0.0133, 0.5044], ["Zr", 0.1277, 0.8318, 0.5856], ["O", 0.8174, 0.7123, 0.5925], ["Si", 0.0551, 0.2026, 0.483], ["Zr", 0.0505, 0.006, 0.9339], ["O", 0.3569, 0.87, 0.4604], ["Zr", 0.0929, 0.5792, 0.5489], ["O", 0.9084, 0.1657, 0.7066], ["Si", 0.9893, 0.5335, 0.95], ["O", 0.8099, 0.4903, 0.6105], ["Zr", 0.7522, 0.0934, 0.7127], ["Si", 0.3163, 0.5697, 0.4889], ["O", 0.7574, 0.9621, 0.7479], ["O", 0.0363, 0.4774, 0.9098], ["O", 0.3048, 0.2348, 0.893], ["O", 0.4002, 0.0351, 0.9141], ["O", 0.7018, 0.4877, 0.8886], ["O", 0.6777, 0.5675, 0.7007], ["Si", 0.9304, 0.2322, 0.6662], ["O", 0.9091, 0.6454, 0.9455], ["O", 0.0988, 0.0865, 0.8832], ["Zr", 0.8354, 0.7682, 0.5378], ["O", 0.0068, 0.1355, 0.6422], ["O", 0.8852, 0.0946, 0.9373], ["O", 0.999, 0.3499, 0.6647], ["O", 0.1647, 0.6633, 0.8252], ["O", 0.9359, 0.2633, 0.5797], ["O", 0.4203, 0.646, 0.508], ["Zr", 0.9038, 0.8541, 0.7605], ["O", 0.1535, 0.2839, 0.5007], ["O", 0.1151, 0.3281, 0.8542], ["O", 0.6649, 0.3535, 0.8088], ["O", 0.2341, 0.4964, 0.5176], ["O", 0.9671, 0.5023, 0.5083], ["Si", 0.8647, 0.1712, 0.8978], ["O", 0.9977, 0.9019, 0.7104], ["O", 0.609, 0.3046, 0.5853], ["O", 0.4124, 0.6942, 0.6519], ["O", 0.5007, 0.2627, 0.7655], ["O", 0.2152, 0.6946, 0.5571], ["Zr", 0.3119, 0.8122, 0.5179], ["O", 0.9667, 0.9039, 0.8897], ["O", 0.9473, 0.939, 0.4689], ["O", 0.1159, 0.589, 0.677], ["O", 0.8007, 0.9688, 0.6634], ["O", 0.7952, 0.0955, 0.4913], ["O", 0.4947, 0.5347, 0.9073], ["O", 0.1947, 0.9101, 0.5379], ["O", 0.5257, 0.1905, 0.9004], ["O", 0.9167, 0.0152, 0.7916], ["Si", 0.8269, 0.4719, 0.5099], ["O", 0.4755, 0.8546, 0.881], ["Zr", 0.312, 0.983, 0.7914], ["Si", 0.7557, 0.6784, 0.6939], ["O", 0.0248, 0.837, 0.811], ["Zr", 0.3451, 0.8681, 0.9245], ["Si", 0.3695, 0.3645, 0.6806], ["O", 0.1972, 0.2038, 0.5769], ["O", 0.3909, 0.2133, 0.9645], ["O", 0.3608, 0.0882, 0.7507], ["O", 0.4552, 0.3029, 0.648], ["O", 0.8612, 0.6473, 0.6636], ["O", 0.7862, 0.8414, 0.8076], ["Zr", 0.6035, 0.9222, 0.659], ["O", 0.2312, 0.6736, 0.4746], ["O", 0.9146, 0.4196, 0.8467], ["O", 0.3819, 0.2878, 0.504], ["O", 0.3923, 0.7016, 0.9446], ["O", 0.55, 0.4925, 0.6217], ["Si", 0.3731, 0.574, 0.9247], ["O", 0.2568, 0.3945, 0.6559], ["O", 0.6552, 0.5702, 0.9614], ["O", 0.005, 0.5818, 0.6046], ["Si", 0.4822, 0.7923, 0.8377], ["O", 0.1203, 0.1299, 0.45], ["O", 0.268, 0.8441, 0.6175], ["Zr", 0.1091, 0.4591, 0.6429], ["Zr", 0.8557, 0.8025, 0.9204], ["O", 0.3328, 0.4823, 0.9562], ["O", 0.093, 0.5907, 0.9769], ["O", 0.3354, 0.2832, 0.7162], ["Si", 0.8725, 0.6117, 0.6177], ["O", 0.3896, 0.8984, 0.9826], ["Si", 0.2646, 0.6867, 0.8572], ["Zr", 0.962, 0.9623, 0.6561], ["O", 0.9217, 0.4321, 0.9751], ["O", 0.5988, 0.7297, 0.8294], ["O", 0.735, 0.886, 0.9458], ["O", 0.9532, 0.2798, 0.4656], ["O", 0.5973, 0.1377, 0.8217], ["Si", 0.7358, 0.7327, 0.8308], ["O", 0.6366, 0.787, 0.543], ["O", 0.7787, 0.3657, 0.5342], ["O", 0.757, 0.758, 0.4839], ["Zr", 0.6088, 0.6482, 0.5048], ["O", 0.1595, 0.0525, 0.8109], ["Si", 0.5062, 0.3679, 0.6106], ["Zr", 0.5381, 0.3296, 0.5256], ["Zr", 0.7607, 0.4666, 0.8358], ["Zr", 0.5131, 0.0282, 0.8616], ["O", 0.0019, 0.7306, 0.5442], ["Si", 0.3692, 0.2249, 0.7576], ["O", 0.9532, 0.2746, 0.9038], ["O", 0.0578, 0.7168, 0.7538], ["O", 0.3623, 0.0782, 0.8378], ["O", 0.8703, 0.1047, 0.8559], ["O", 0.2003, 0.9363, 0.9469], ["O", 0.104, 0.1188, 0.978], ["O", 0.5977, 0.6439, 0.447], ["O", 0.6423, 0.1578, 0.9674], ["Zr", 0.0971, 0.7449, 0.6948], ["O", 0.4429, 0.8847, 0.5427], ["O", 0.819, 0.7366, 0.7302], ["Zr", 0.2563, 0.3373, 0.5496], ["O", 0.7646, 0.5858, 0.5259], ["O", 0.804, 0.4432, 0.4629], ["O", 0.6692, 0.9685, 0.8562], ["O", 0.5944, 0.9249, 0.6019], ["O", 0.62, 0.0235, 0.5368], ["Zr", 0.0161, 0.9947, 0.8395], ["Si", 0.1262, 0.758, 0.7929], ["O", 0.383, 0.7006, 0.833], ["Si", 0.6567, 0.0791, 0.4959], ["O", 0.6047, 0.3619, 0.942], ["O", 0.7149, 0.1761, 0.7649], ["O", 0.965, 0.8762, 0.9659], ["O", 0.001, 0.1122, 0.5171], ["O", 0.7393, 0.2274, 0.8994], ["Si", 0.6321, 0.2345, 0.9275], ["Si", 0.394, 0.1735, 0.9202], ["O", 0.4161, 0.3707, 0.5733], ["O", 0.0395, 0.81, 0.6416], ["O", 0.233, 0.8352, 0.7813], ["O", 0.61, 0.0095, 0.4602], ["Si", 0.5722, 0.9041, 0.5565], ["O", 0.0291, 0.9757, 0.5951], ["O", 0.7737, 0.6145, 0.8102], ["Zr", 0.7891, 0.3343, 0.5949], ["Zr", 0.5321, 0.588, 0.6697], ["Zr", 0.7495, 0.0278, 0.8092], ["O", 0.8605, 0.9378, 0.5403], ["O", 0.3566, 0.4775, 0.4559], ["O", 0.6559, 0.7586, 0.6732]]}, "definitions": "The barrier for holes is the channel's valence edge less the insulator's, and that for electrons is the insulator's conduction edge less the channel's. By our own rule, the glass's valence edge passes over one filled level for every 20 anions, which in oxides usually puts it 0.2 to 0.7 eV under the highest, and with nitrogen can put it further. Its conduction edge passes over up to as many empty levels that are spread over fewer than ten atoms.", "run_times": ["r²SCAN and HSE06 on the channel's crystal in our DFT code (8 atoms): 28 s on 16 vCPUs (AMD EPYC).", "melt, quench and vibrations of the glass with PET-MAD, 6 runs (108 atoms): 3,154 to 3,234 s each on 4 vCPUs (AMD EPYC).", "r²SCAN relaxation of the glass in our DFT code, 6 runs (108 atoms): 109 to 678 s each on 16 vCPUs (AMD EPYC, Intel Xeon).", "levels of the glass in our DFT code, once with HSE06 and twice with dielectric-dependent PBE0, 6 runs (108 atoms): 219 to 726 s each on 16 vCPUs (AMD EPYC, Intel Xeon).", "melt and quench of the insulator on the channel with PET-MAD, 10 runs (250 atoms): 702 to 1,395 s each on 16 vCPUs (AMD EPYC, Intel Xeon).", "r²SCAN relaxation of the stack in our DFT code, 10 runs (250 atoms): 202 to 518 s each on 16 vCPUs (AMD EPYC, Intel Xeon)."]}